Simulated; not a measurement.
{"formula": "Ni9Se8", "space_group": "Fm-3m", "property": "orbital make-up of the electronic states", "method": {"name": "r²SCAN, with Löwdin's projections of the states", "program": "our DFT code", "known_error": "In our tests on 61 crystals, our DFT code and VASP agreed within 0.05 eV on a centre and 1 point on a share nine times in ten, but another choice of orbitals often changes a share by 10 to 60% of itself, and typically moves a centre by 0.1 eV, or by 0.3 for an early metal's d and 0.7 for a metal's p."}, "notes": ["Our DFT code projects the states on free atoms' orbitals, made orthogonal by Löwdin's method, and our own script averages over energy, so counts and shares are approximate.", "A shell's centre is the mean energy of the middle 80% of its filled states, over all its element's atoms, and its marks are the means around their 10% and 90% points. Its count includes its share of the bonds, so a formally empty shell has one too.", "Energies are from the Fermi level, and states are counted down to −12 eV, or −17 for Se 4p. A shell may have gaps between its marks, so its centre is a mean and needn't be a level. Weight in a distant band can pull a mark far out, and the centre too.", "Densities of states are of both spins, and are converged to about 5%, except beside narrow peaks and in dips. Those at the Fermi level are averaged over about 0.1 eV, so beside a steep edge they take in its tail.", "The rest of the states lies in shells that aren't named, such as most elements' outer s, or in no orbital, as between the atoms. Most metals' empty p shells aren't projected on, so their neighbours' counts and shares take in part of that weight.", "These states are calculated without spin–orbit coupling, which would split Se 4p.", "The remaining notes are on the crystal's structure and ground state.", "r²SCAN can give a metal moments that are too large, or that the real one lacks, and can choose the wrong order."], "caution": "The crystal's structure or ground state is in some doubt; see the notes after the results.", "values": {"filled_shells": {"Ni 3d": {"electrons_per_atom": 8.8, "centre_eV": -2.28, "lower_mark_eV": -4.5, "upper_mark_eV": -0.9}, "Se 4p": {"electrons_per_atom": 4.5, "centre_eV": -4.69, "lower_mark_eV": -6.5, "upper_mark_eV": -1.5}}, "states_at_the_fermi_level_per_eV_per_atom": 0.69, "mean_states_per_eV_per_atom_in_ranges_from_the_fermi_level": {"−1.5 to 0 eV": 0.89, "−0.3 to 0 eV": 0.68, "0 to 0.3 eV": 0.89, "0 to 1.5 eV": 0.63}, "shares_at_the_fermi_level_percent": {"Ni 3d": 60, "Se 4p": 34, "the rest": 5}, "states_at_the_fermi_level_per_eV_per_atom_of_its_element": {"Ni 3d": 0.78, "Se 4p": 0.51}}, "structure": {"cell": {"a": 10.485}, "sites": [["Ni", "4a", 0, 0, 0], ["Ni", "32f", 0.3765, 0.3765, 0.3765], ["Se", "8c", 0.25, 0.25, 0.25], ["Se", "24e", 0.2396, 0, 0]], "relaxed_in": "r²SCAN", "starting_structure": "a calculated one from the Open Quantum Materials Database"}, "ground_state": {"method": "r²SCAN", "program": "our DFT code", "energy_above_hull_meV_per_atom": 22, "magnetic_order": "ferromagnetic"}, "notes_on_the_results": {"notes": ["Within 1.5 eV of the Fermi level the density of states, per eV and atom and averaged over about 0.1 eV, is highest (2.41) at the lower end of that range. Within 1.5 eV of the Fermi level it is lowest (0.054) at the upper end of that range.", "The remaining notes are on the crystal's structure and ground state.", "Learned potentials relaxed some other structures of this formula and put them higher, and DFT didn't calculate them, so one may still be lower.", "The Ni ions lie on a symmetry axis and, by a rough count from the net moment, may have their d level partly filled. Uniform strains that split it led to no clearly lower state, but no run started from a Jahn–Teller distortion that alternates from ion to ion. So r²SCAN could have missed a gap that needs such a distortion, or an order of the orbitals or charges."]}, "run_times": {"this_property": ["Our DFT code, r²SCAN single point with density of states (17 atoms, 6×6×6 k-mesh, 11×11×11 k-mesh for the density of states, spin-polarised): 78 s on 16 vCPUs (Intel Xeon)."]}}